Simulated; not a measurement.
{"formula": "C8H6Br2HgN4", "space_group": "P2_1/c", "property": "relaxed structure and formation energy", "method": {"name": "r²SCAN+rVV10", "program": "dft", "known_error": "On molecular and organic crystals with hydrogen in our tests, none with a Hubbard U, it put 14 formation energies 0.1 eV per atom below their measured enthalpies, and made volumes 5% too small, on average. Its competing phases and elements may have used any of our builds. Put on one zero, their energies agreed within 0.13 meV per atom in nine of ten, but about one magnetic run in fifty ended in another state."}, "notes": ["The values with spin–orbit coupling rest on a further run, with no atom moved. All the others leave it out.", "The hull is built from a list of measured and predicted phases of these elements, in the same method. Most of those were relaxed by a learned potential and then loosely by DFT, which in a few left the potential's cell as it was.", "The formation energy leaves out zero-point energy, which matters with so much hydrogen.", "An organic compound can lie far above the hull and still keep, since its bonds change only over high barriers.", "The groups are judged by their atoms' distances, and leave out bonds to metals.", "A label such as C1 counts that element's sites, in the structure's order.", "Our list of phases has no other structure of this formula, so none was compared.", "The gap in r²SCAN+rVV10 is typically 20 to 30% too narrow, by our tests."], "structure": {"cell": {"a": 10.716, "b": 3.947, "c": 12.744, "beta": 93.95}, "sites": [["Hg", "2a", 0, 0, 0], ["C", "4e", 0.2466, 0.2096, 0.3494], ["C", "4e", 0.3239, 0.0001, 0.9944], ["C", "4e", 0.3682, 0.1531, 0.3212], ["C", "4e", 0.4457, 0.0623, 0.967], ["N", "4e", 0.2255, 0.1133, 0.9354], ["N", "4e", 0.4674, 0.2341, 0.8793], ["H", "4e", 0.166, 0.1108, 0.3031], ["H", "4e", 0.3057, 0.6453, 0.5639], ["H", "4e", 0.3858, 0.0124, 0.2504], ["Br", "4e", 0.0906, 0.5978, 0.1413]], "relaxed_in": "r²SCAN+rVV10", "before_relaxation": {"source": "a measured one from the Crystallography Open Database", "space_group": "P2_1/c", "cell": {"a": 10.894, "b": 4.015, "c": 13.031, "beta": 94.36}, "sites": [["Hg", "2a", 0, 0, 0], ["C", "4e", 0.2495, 0.2294, 0.3487], ["C", "4e", 0.3268, 0.0071, 0.9938], ["C", "4e", 0.3691, 0.181, 0.3207], ["C", "4e", 0.4458, 0.0597, 0.9664], ["N", "4e", 0.2286, 0.1096, 0.9357], ["N", "4e", 0.4677, 0.2141, 0.8799], ["H", "4e", 0.1834, 0.1492, 0.3065], ["H", "4e", 0.3154, 0.6039, 0.5549], ["H", "4e", 0.3809, 0.0721, 0.2592], ["Br", "4e", 0.0868, 0.6274, 0.1377]]}}, "values": {"formation_energy_eV_per_atom": -0.013, "energy_above_hull_meV_per_atom": 273, "cohesive_energy_eV_per_atom": 4.71, "band_gap_eV": 2.2, "gap_is_direct": false, "least_direct_gap_eV": 2.23, "density_g_per_cm3": 3.2, "volume_Å3_per_atom": 12.8, "magnetic_order": "none", "formation_energy_with_spin_orbit_eV_per_atom": -0.012, "band_gap_with_spin_orbit_eV": 2.17, "least_direct_gap_with_spin_orbit_eV": 2.2, "covalent_groups_of_non_metals_per_formula_unit": {"C8H6N4": 1}, "dimensions_of_bonding": 1, "is_polar": false, "nearest_neighbours_Å": {"C–H": 1.08, "C–N": 1.33, "Hg–Br": 2.54}, "neighbours": {"Hg": "4 Br (2 at 2.54 and 2 at 3.08 Å) and 2 N at 2.64 Å", "C1, C2 and C3": "1 H at 1.08 to 1.09 Å, 1 N at 1.33 Å and 1 C at 1.39 to 1.40 Å (N–C–C 121 to 122°)", "C4": "1 N at 1.34 Å and 2 C at 1.40 and 1.47 Å", "N1": "2 C at 1.33 Å (118° apart) and 1 Hg at 2.64 Å", "N2": "2 C at 1.33 and 1.34 Å (117° apart)", "H1, H2 and H3": "1 C at 1.08 to 1.09 Å", "Br": "2 Hg at 2.54 and 3.08 Å (89° apart)"}, "shortest_distances_of_other_pairs_Å": {"Hg–Hg": 3.95}, "lowest_mixture_of_other_formulas": [{"formula": "NH4Br", "space_group": "P-43m", "share_of_atoms": 0.429, "formation_energy_eV_per_atom": -0.6, "structure_is_from": "the Materials Project"}, {"formula": "C", "share_of_atoms": 0.381}, {"formula": "N2", "space_group": "P4_2/mnm", "share_of_atoms": 0.119, "formation_energy_eV_per_atom": -0.047, "structure_is_from": "the Materials Project"}, {"formula": "HgBr", "space_group": "I4/mmm", "share_of_atoms": 0.048, "formation_energy_eV_per_atom": -0.492, "structure_is_from": "the Materials Project"}, {"formula": "Hg", "share_of_atoms": 0.024}], "energy_above_that_mixture_meV_per_atom": 273}, "measured": ["Measured at an unlisted temperature: a = 10.894 Å, b = 4.015 Å, c = 13.031 Å and β = 94.36° (Wu et al., Crystal Growth & Design, 2009; COD 4508938). The relaxed volume is 5.4% smaller. In the measured cell, the relaxed fractional coordinates put every atom but H within 0.14 Å of its measured place, and every H within 0.28 Å. A measured place of H is often rough, above all where it was found with X-rays, which hardly see H and put it too near the atom that it is bonded to. One Hg atom's 2 nearest Br in the measured crystal lie at a mean of 2.47 Å, and in the relaxed one the same atoms lie at a mean of 2.54 Å. Either the calculation or the measurement may be at fault, since published coordinates are often much less sure than the cell.", "Measured: volume 13.53 Å³/atom (296 K, diffraction)."], "notes_on_the_results": {"notes": ["DFT reaches this structure both by itself and after a learned potential has taken the relaxation's first steps. No distortion of lower symmetry was looked for, except any that an order of spins or orbitals brings, so the crystal may be unstable against one.", "Its volume ends 5% smaller than in the measured structure from which it began. The calculation leaves out thermal and zero-point expansion.", "Through its 2 N and 4 Br, Hg shares edges with 2 Hg. That count leaves out C.", "The strongest bonds, judged by their lengths, form chains, and the shortest contact between those is H–H at 2.55 Å. Between atoms other than H it is Hg–Br at 3.08 Å.", "The formation energy is relative to solid Hg, graphite, N₂ molecules, H₂ molecules and solid Br₂.", "No moments survive from a start with parallel spins.", "The band gap is indirect, from Γ to the zone-boundary point k = (0.5, 0, 0). At their nearest, the two edges' k-points lie 0.29 Å⁻¹ apart. The least direct gap lies at Γ. Here k is in the reciprocal axes of the conventional cell."]}, "run_times": {"relaxation_and_ground_state": ["The learned potential PET-MAD, first guess at the structure, which DFT may not use (42 atoms): 15 s on 4 vCPUs (Intel Xeon).", "r²SCAN+rVV10 single point, 2 runs (42 atoms, 20 k-points, spin-polarised): 11 to 14 s each on 16 vCPUs (AMD EPYC).", "r²SCAN+rVV10 single point (42 atoms, 12 k-points): 15 s on 4 vCPUs (AMD EPYC).", "r²SCAN+rVV10 relaxation, 4 runs (42 atoms): from 17 s (12 k-points, 7 steps) to 25 s (20 k-points, 12 steps) on 16 vCPUs (AMD EPYC), summing to 80 s.", "r²SCAN+rVV10 single point with band energies, 3 runs (42 atoms, 20 k-points): from 8 s (bands at 10 k-points) to 19 s (bands at 65 k-points) on 16 vCPUs, summing to 43 s.", "r²SCAN+rVV10+SOC single point with band energies (42 atoms, 12 k-points, bands at 12 k-points): 17 s on 16 vCPUs (AMD EPYC).", "Together these used 46 vCPU-minutes."]}}